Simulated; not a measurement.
{"formula": "VF5", "space_group": "Pnma", "property": "orbital make-up of the electronic states", "method": {"name": "r²SCAN+rVV10, with Löwdin's projections of the states", "program": "our DFT code", "known_error": "In our tests on 61 crystals, our DFT code and VASP agreed within 0.05 eV on a centre and 1 point on a share nine times in ten, but another choice of orbitals often changes a share by 10 to 60% of itself, and typically moves a centre by 0.1 eV, or by 0.3 for an early metal's d and 0.7 for a metal's p."}, "notes": ["Our DFT code projects the states on free atoms' orbitals, made orthogonal by Löwdin's method, and our own script averages over energy, so counts and shares are approximate.", "A shell's centre is the mean energy of the middle 80% of its filled states, over all its element's atoms, and its marks are the means around their 10% and 90% points. Its count includes its share of the bonds, so a formally empty shell has one too.", "What a shell has below the lowest energy that is counted, as in the 2s bands of N, O and F, is left out, so its count can be short.", "Energies are from the valence-band top, and states are counted down to −12 eV. A shell may have gaps between its marks, so its centre is a mean and needn't be a level. Weight in a distant band can pull a mark far out, and the centre too.", "The shares of the highest filled and the lowest empty state are means over any states that are degenerate with them. Those within 0.3 eV can differ, since a flatter band nearby can outweigh that state.", "The rest of the states lies in shells that aren't named, such as most elements' outer s, or in no orbital, as between the atoms. Most metals' empty p shells aren't projected on, so their neighbours' counts and shares take in part of that weight.", "The remaining notes are on the crystal's structure and ground state.", "A crystal with this formula and space group has been made, but this one began from another, predicted structure, and needn't have the same arrangement of atoms.", "The gap of a halide in r²SCAN+rVV10 is typically 25 to 35% too narrow, by our tests."], "caution": "The crystal's structure or ground state is in some doubt; see the notes after the results.", "values": {"filled_shells": {"V 3d": {"electrons_per_atom": 2.6, "centre_eV": -3.43, "lower_mark_eV": -4.4, "upper_mark_eV": -2.5}, "F 2p": {"electrons_per_atom": 5.4, "centre_eV": -1.86, "lower_mark_eV": -3.7, "upper_mark_eV": -0.4}}, "shares_within_0.3_eV_of_the_valence_band_top_percent": {"F 2p": 99}, "shares_within_0.3_eV_of_the_conduction_band_bottom_percent": {"V 3d": 75, "F 2p": 24, "the rest": 2}, "shares_of_the_highest_filled_state_percent": {"F 2p": 99}, "shares_of_the_lowest_empty_state_percent": {"V 3d": 77, "F 2p": 21, "the rest": 1}}, "structure": {"cell": {"a": 5.124, "b": 8.302, "c": 7.693}, "sites": [["V", "4c", 0.2347, 0.25, 0.0643], ["F", "4c", 0.0343, 0.25, 0.531], ["F", "4c", 0.0572, 0.25, 0.879], ["F", "4c", 0.4295, 0.25, 0.2943], ["F", "8d", 0.234, 0.0443, 0.1025]], "relaxed_in": "r²SCAN+rVV10", "starting_structure": "a calculated one from the Materials Project"}, "ground_state": {"method": "r²SCAN+rVV10", "program": "our DFT code", "energy_above_hull_meV_per_atom": 10, "magnetic_order": "none"}, "notes_on_the_results": {"notes": ["The remaining notes are on the crystal's structure and ground state.", "The crystal lies 10 meV per atom above another structure of this formula, a measured one (COD 1533109) in space group Pnma too but with its atoms arranged differently."]}, "run_times": {"this_property": ["Our DFT code, r²SCAN+rVV10 single point with density of states (24 atoms, 60 k-points, 616-point k-mesh for the density of states): 19 s on 16 vCPUs (AMD EPYC)."]}}